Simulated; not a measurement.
{"formula": "YbAgAuSi2", "space_group": "I-4m2", "property": "orbital make-up of the electronic states", "method": {"name": "r²SCAN, with Löwdin's projections of the states", "program": "our DFT code", "known_error": "In our tests on 61 crystals, our DFT code and VASP agreed within 0.05 eV on a centre and 1 point on a share nine times in ten, but another choice of orbitals often changes a share by 10 to 60% of itself, and typically moves a centre by 0.1 eV, or by 0.3 for an early metal's d and 0.7 for a metal's p."}, "notes": ["Our DFT code projects the states on free atoms' orbitals, made orthogonal by Löwdin's method, and our own script averages over energy, so counts and shares are approximate.", "A shell's centre is the mean energy of the middle 80% of its filled states, over all its element's atoms, and its marks are the means around their 10% and 90% points. Its count includes its share of the bonds, so a formally empty shell has one too.", "Energies are from the Fermi level, and states are counted down to −12 eV, or −17 for Yb 5d and Si 3p. A shell may have gaps between its marks, so its centre is a mean and needn't be a level. Weight in a distant band can pull a mark far out, and the centre too.", "Densities of states are of both spins, and are converged to about 5%, except beside narrow peaks and in dips. Those at the Fermi level are averaged over about 0.1 eV, so beside a steep edge they take in its tail.", "The rest of the states lies in shells that aren't named, such as most elements' outer s, or in no orbital, as between the atoms. Most metals' empty p shells aren't projected on, so their neighbours' counts and shares take in part of that weight.", "The d shell of Yb is wide enough to take in part of the neighbours' states, so its weight in the filled states and at the Fermi level can be too high.", "These states are calculated without spin–orbit coupling, which would split Au 5d and Yb 4f.", "The remaining notes are on the crystal's structure and ground state.", "r²SCAN binds trivalent Yb too weakly, by about 0.6 eV for each Yb atom beyond its usual error, and divalent YbCl₂ by 0.4, in our tests against measurement. It also puts Yb's filled 4f levels too high, which narrows the gap of a compound of divalent Yb or closes it."], "caution": "The crystal's structure or ground state is in some doubt; see the notes after the results.", "structure": {"cell": {"a": 4.212, "c": 10.382}, "sites": [["Yb", "2a", 0, 0, 0], ["Ag", "2c", 0, 0.5, 0.25], ["Au", "2d", 0, 0.5, 0.75], ["Si", "4e", 0, 0, 0.3904]], "relaxed_in": "r²SCAN", "starting_structure": "a calculated one from the Open Quantum Materials Database"}, "values": {"filled_shells": {"Yb 5d": {"electrons_per_atom": 2.0, "centre_eV": -4.03, "lower_mark_eV": -9.9, "upper_mark_eV": -0.6}, "Yb 4f": {"electrons_per_atom": 13.7, "centre_eV": -0.33, "lower_mark_eV": -0.4, "upper_mark_eV": -0.3}, "Ag 4d": {"electrons_per_atom": 9.7, "centre_eV": -5.71, "lower_mark_eV": -7.0, "upper_mark_eV": -4.1}, "Au 5d": {"electrons_per_atom": 9.6, "centre_eV": -5.57, "lower_mark_eV": -7.0, "upper_mark_eV": -3.6}, "Si 3p": {"electrons_per_atom": 3.1, "centre_eV": -3.73, "lower_mark_eV": -7.4, "upper_mark_eV": -0.9}}, "states_at_the_fermi_level_per_eV_per_atom": 0.42, "mean_states_per_eV_per_atom_in_ranges_from_the_fermi_level": {"−1.5 to 0 eV": 2.19, "−0.3 to 0 eV": 2.7, "0 to 0.3 eV": 0.34, "0 to 1.5 eV": 0.23}, "shares_at_the_fermi_level_percent": {"Yb 4f": 45, "Si 3p": 24, "Yb 5d": 14, "Au 5d": 4, "Ag 4d": 3, "the rest": 9}, "states_at_the_fermi_level_per_eV_per_atom_of_its_element": {"Yb 5d": 0.3, "Yb 4f": 0.95, "Ag 4d": 0.062, "Au 5d": 0.082, "Si 3p": 0.25}}, "ground_state": {"method": "r²SCAN", "program": "our DFT code", "energy_above_hull_meV_per_atom": 23, "magnetic_order": "none"}, "notes_on_the_results": {"notes": ["Within 1.5 eV of the Fermi level the density of states, per eV and atom and averaged over about 0.1 eV, is highest (11.85) at −0.35 eV. It stays above half of that from −0.42 to −0.23 eV. Within 1.5 eV of the Fermi level it is lowest (0.15) at +1.30 eV.", "The remaining notes are on the crystal's structure and ground state.", "Spin–orbit coupling takes the ground state's density of states at the Fermi level from 0.42 to 0.72 per eV per atom. So large a change may come from a sharp peak, and is then unreliable."]}, "run_times": {"this_property": ["Our DFT code, r²SCAN single point with density of states (5 atoms, 9×9×9 k-mesh, 17×17×17 k-mesh for the density of states): 1.8 min on 4 vCPUs (Intel Xeon)."]}}